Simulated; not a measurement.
{"formula": "Re", "space_group": "P6_3/mmc", "property": "lattice thermal conductivity", "of": {"temperature_K": 600}, "method": {"name": "the phonons' Boltzmann equation with three-phonon, four-phonon and isotope scattering but none by electrons, and wave-like tunnelling between branches, on forces from r²SCAN", "program": "The DFT code, phono3py 4.13 and FourPhonon 1.3, with our own scripts for the force constants", "known_error": "In our test on six metals, against the lattice's part in published calculations that have the electrons' scattering, three came within 15% and three were about 2 to 4 times too high, and four carbides and nitrides that we checked for their high values were 4 to 9 times too high."}, "notes": ["The conductivity is a mean over directions, for the perfect lattice as it is at 0 K, whether or not that survives to this temperature.", "The force constants were fitted to the forces in 76 randomly displaced supercells.", "In r²SCAN the crystal has no gap, or one of under 0.1 eV. Heat that electrons carry, which is most of a good metal's, is left out, and so is their scattering of phonons. In our test, InAs, InSb and black phosphorus, whose calculated gaps are under 0.1 eV, came within 13% of their measured conductivities. Cu, TiC and θ-TaN came within 15% of the lattice's part in published calculations that have that scattering, but W was 4 times as high. Al was about 2 to 3.5 times as high as published even without it.", "The strongest bonds set the cubic forces' share, which says little of a loosely held atom.", "The carriers' medians are weighted by the heat that each mode carries, and that of the free path needn't be the product of the other two. These medians follow whichever modes still carry the heat, so more scattering can raise them.", "Branches are counted from the lowest at each wavevector.", "The phonons' mesh has 9,375 wavevectors, and a listed mode's share of the heat is that of all its equivalent wavevectors together. The modes nearest Γ also stand for the longer waves that the mesh misses, so their shares, and those of the lowest frequencies, depend on the mesh. The four-phonon rates are sampled at random, so the lifetime and share of a mode that is scattered mostly that way can be far off.", "The grains' walls are taken to scatter every phonon.", "The heat capacity and the diffusivity too are the vibrations' alone.", "The supercells' electrons are smeared by 0.2 eV, which weakens any anomaly that comes from the Fermi surface.", "Wavevectors q are in the reciprocal axes of the conventional cell.", "The values leave out spin–orbit coupling."], "caution": "Some of these results are doubtful; see the notes after them.", "values": {"conductivity_W_per_m_K": 24, "conductivity_by_axis_W_per_m_K": {"a": 21, "b": 21, "c": 29}, "isotopically_pure_conductivity_W_per_m_K": 24, "conductivity_in_100_nm_grains_W_per_m_K": 17, "lattice_thermal_diffusivity_mm2_per_s": 8.5, "isochoric_heat_capacity_MJ_per_m3_K": 2.79, "heat_carriers": {"median_free_path_nm": 28, "median_speed_km_per_s": 2.2, "median_lifetime_ps": 13, "percent_of_heat_capacity_that_carries_half_the_heat": 8.6}, "frequency_below_which_heat_is_carried_cm-1": {"50%": 115, "90%": 149}, "percent_of_heat_by_frequency_cm-1": {"0 to 20": 2, "20 to 40": 10, "40 to 60": 4, "60 to 80": 5, "80 to 100": 12, "100 to 120": 23, "120 to 140": 26, "140 to 160": 13, "160 to 180": 3, "over 180": 2}, "percent_of_heat_by_branch": {"1": 17, "2": 25, "3": 23, "4": 20, "5": 11, "6": 4}, "modes_that_carry_the_most_heat": [{"branch": 3, "at": "q = (1/25, 0, 0)", "equivalent_wavevectors": 6, "frequency_cm-1": 30, "speed_km_per_s": 5.3, "lifetime_ps": 190, "percent_of_heat": 3.8}, {"branch": 3, "at": "q = (1/25, 0, 1/15)", "equivalent_wavevectors": 12, "frequency_cm-1": 40, "speed_km_per_s": 5.2, "lifetime_ps": 51, "percent_of_heat": 1.7}, {"branch": 2, "at": "q = (1/25, 0, 0)", "equivalent_wavevectors": 6, "frequency_cm-1": 16, "speed_km_per_s": 2.8, "lifetime_ps": 240, "percent_of_heat": 1.3}, {"branch": 1, "at": "q = (1/25, 0, 1/15)", "equivalent_wavevectors": 12, "frequency_cm-1": 22, "speed_km_per_s": 2.9, "lifetime_ps": 88, "percent_of_heat": 0.9}, {"branch": 2, "at": "q = (1/25, 0, 1/15)", "equivalent_wavevectors": 12, "frequency_cm-1": 24, "speed_km_per_s": 3.2, "lifetime_ps": 61, "percent_of_heat": 0.7}, {"branch": 4, "at": "q = (3/25, 2/25, 2/15)", "equivalent_wavevectors": 24, "frequency_cm-1": 128, "speed_km_per_s": 3.7, "lifetime_ps": 21, "percent_of_heat": 0.5}, {"branch": 3, "at": "q = (3/25, 1/25, 1/15)", "equivalent_wavevectors": 24, "frequency_cm-1": 104, "speed_km_per_s": 4.2, "lifetime_ps": 15, "percent_of_heat": 0.5}, {"branch": 1, "at": "q = (1/25, 0, 0)", "equivalent_wavevectors": 6, "frequency_cm-1": 15, "speed_km_per_s": 2.6, "lifetime_ps": 94, "percent_of_heat": 0.5}], "heat_capacity_weighted_anharmonic_linewidth_percent_of_frequency": 0.66, "cubic_forces_at_classical_thermal_displacements_percent_of_harmonic": 17, "four_phonon_percent_of_heat_carrying_phonons_scattering": 26, "tunnelling_percent_of_conductivity": 0}, "structure": {"cell": {"a": 2.758, "c": 4.462}, "sites": [["Re", "2c", "1/3", "2/3", 0.25]], "relaxed_in": "r²SCAN", "starting_structure": "a measured one from the Crystallography Open Database"}, "ground_state": {"method": "r²SCAN", "program": "dft", "energy_above_hull_meV_per_atom": 0, "magnetic_order": "none"}, "notes_on_the_results": {"notes": ["Its phonons live so long that scattering by electrons, which is left out, may well dominate. So the conductivity may be several times too high, and fall too fast with temperature.", "The conductivity would be 58% higher without four-phonon scattering, and 11% lower in the relaxation-time approximation. The rise without four-phonon scattering is more than those collisions' share suggests, partly since it rests on modes with little other scattering, which are sampled coarsely.", "Our own correction for the longest sound waves, which phono3py's mesh samples poorly, gives 4% of the conductivity.", "A separate calculation of its harmonic spectrum, by frozen waves, found no imaginary mode at its own wavevectors.", "The remaining notes are on the crystal's structure and ground state.", "Learned potentials relaxed some other structures of this formula and put them higher, and DFT didn't calculate them, so one may still be lower."]}, "run_times": {"this_property": ["Drawing of randomly displaced supercells: 1 s on 4 vCPUs (Intel Xeon).", "r²SCAN single point, 72 runs: from 8 s (20 atoms, 60 k-points) to 61 s (30 atoms, 144 k-points) on 16 vCPUs, summing to 22 min.", "r²SCAN single point, 8 runs: from 32 s (18 atoms, 60 k-points) to 43 s (18 atoms, 4×4×4 k-mesh) on 4 vCPUs (AMD EPYC), summing to 5.1 min.", "phono3py and FourPhonon, phonon Boltzmann transport with three-phonon scattering and randomly sampled four-phonon processes, after a fit of force constants to given forces (2 atoms, 9,375 three-phonon q-points): 5.0 min on 16 vCPUs (AMD EPYC).", "Together these used 7.4 vCPU-hours."]}}